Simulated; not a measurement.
{"formula": "YCu2Sn2", "space_group": "P4/nmm", "property": "relaxed structure and formation energy", "method": {"name": "r²SCAN", "program": "dft", "known_error": "On alloys and other crystals with few anions or none in our tests, it missed measured formation enthalpies by 0.05 eV per atom and volumes by 1.5% on average. Its competing phases and elements may have used one too. Put on one zero, their energies agreed within 0.13 meV per atom in nine of ten, but about one magnetic run in fifty ended in another state."}, "notes": ["A learned potential took the relaxation's first steps, and DFT finished it. No distortion of lower symmetry was looked for, except any that an order of spins or orbitals brings, so the crystal may be unstable against one.", "The values with spin–orbit coupling rest on a further run, with no atom moved. All the others leave it out.", "The hull is built from a list of measured and predicted phases of these elements, in the same method. Most of those were relaxed by a learned potential and then loosely by DFT, which in a few left the potential's cell as it was.", "In our tests the cohesive energies of 22 transition metals missed by 0.4 eV per atom on average, and a compound carries its elements' errors in proportion.", "The states at the Fermi level are averaged over about 0.1 eV.", "A label such as Cu1 counts that element's sites, in the structure's order.", "The formation energy is relative to hcp Y (ferromagnetic in r²SCAN, unlike the real metal; the moments lower it by about 40 meV per atom), fcc Cu and grey Sn.", "r²SCAN puts grey tin, the reference for Sn, about 0.1 eV per atom too far below white tin, the metal (against the real difference in Mehl et al., arXiv:2010.07168). So a metal's formation energy can be about 0.1 eV too high for each Sn atom, as our fit to measured intermetallics also finds, with a wide scatter. That changes its energy above the hull only where elemental Sn is a competing phase."], "caution": "Some of these results are doubtful; see the notes after them.", "structure": {"origin_choice": 2, "cell": {"a": 4.342, "c": 10.741}, "sites": [["Y", "2c", 0.25, 0.25, 0.235], ["Cu", "2a", 0.75, 0.25, 0], ["Cu", "2c", 0.25, 0.25, 0.6394], ["Sn", "2b", 0.75, 0.25, 0.5], ["Sn", "2c", 0.25, 0.25, 0.8703]], "relaxed_in": "r²SCAN", "before_relaxation": {"source": "a calculated one from the Materials Project", "space_group": "P4/nmm", "origin_choice": 2, "cell": {"a": 4.375, "c": 10.766}, "sites": [["Y", "2c", 0.25, 0.25, 0.2374], ["Cu", "2a", 0.75, 0.25, 0], ["Cu", "2c", 0.25, 0.25, 0.6388], ["Sn", "2b", 0.75, 0.25, 0.5], ["Sn", "2c", 0.25, 0.25, 0.8694]]}}, "values": {"formation_energy_eV_per_atom": -0.368, "energy_above_hull_meV_per_atom": 48, "cohesive_energy_eV_per_atom": 4.05, "band_gap_eV": 0.0, "states_at_fermi_level_per_eV_per_atom": 0.3, "unenhanced_sommerfeld_coefficient_mJ_per_K2_per_mol_of_atoms": 0.72, "density_g_per_cm3": 7.44, "volume_Å3_per_atom": 20.25, "magnetic_order": "none", "formation_energy_with_spin_orbit_eV_per_atom": -0.367, "band_gap_with_spin_orbit_eV": 0.0, "states_at_fermi_level_with_spin_orbit_per_eV_per_atom": 0.3, "dimensions_of_bonding": 3, "is_polar": false, "nearest_neighbours_Å": {"Cu–Sn": 2.48, "Y–Sn": 3.27}, "neighbours": {"Y": "8 Sn (4 at 3.27 and 4 at 3.58 Å) and 8 Cu (4 at 3.33 and 4 at 3.35 Å) [1 more Sn at 3.92 Å]", "Cu1": "4 Sn at 2.58 Å, 4 Cu at 3.07 Å and 4 Y at 3.33 Å", "Cu2": "5 Sn (1 at 2.48 and 4 at 2.64 Å) and 4 Y at 3.35 Å", "Sn1": "4 Cu at 2.64 Å, 4 Sn at 3.07 Å and 4 Y at 3.58 Å [distorted cuboctahedron]", "Sn2": "5 Cu (1 at 2.48 and 4 at 2.58 Å) and 4 Y at 3.27 Å [1 more Y at 3.92 Å]"}, "lowest_mixture_of_other_formulas": [{"formula": "Y3Cu4Sn4", "space_group": "Immm", "share_of_atoms": 0.733, "formation_energy_eV_per_atom": -0.567, "structure_is_from": "the Materials Project"}, {"formula": "Cu", "share_of_atoms": 0.133}, {"formula": "Sn", "share_of_atoms": 0.133}], "energy_above_that_mixture_meV_per_atom": 48}, "notes_on_the_results": {"notes": ["Learned potentials relaxed some other structures of this formula and put them higher, and DFT didn't calculate them, so one may still be lower. The nearest is in space group I4/mmm, and is estimated to lie about 30 meV per atom higher.", "The relaxed crystal is itself among the listed phases, one from the Materials Project, and the Materials Project or the COD lists a sample in its space group.", "No lower state came from starting with parallel or opposed spins."]}, "run_times": {"relaxation_and_ground_state": ["r²SCAN single point, 8 runs (10 atoms): from 8 s (192 k-points, light settings) to 21 s (192 k-points, spin-polarised, light settings) on 4 vCPUs, summing to 2.0 min.", "r²SCAN single point, 4 runs (20 atoms, spin-polarised, light settings): from 13 s (98 k-points) to 26 s (96 k-points) on 16 vCPUs (AMD EPYC), summing to 71 s.", "r²SCAN relaxation (10 atoms, 196 k-points, 4 steps): 6 s on 16 vCPUs (AMD EPYC).", "r²SCAN single point with band energies (10 atoms, 256 k-points, bands at 121 k-points): 10 s on 16 vCPUs (AMD EPYC).", "r²SCAN single point with density of states (10 atoms, 147 k-points, 1,176-point k-mesh for the density of states): 8 s on 16 vCPUs (AMD EPYC).", "r²SCAN+SOC single point with density of states (10 atoms, 147 k-points, 1,176-point k-mesh for the density of states): 25 s on 16 vCPUs (AMD EPYC).", "Together these used 40 vCPU-minutes."]}}